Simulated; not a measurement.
{"conductor": "Au (fcc)", "space_group": "Fm-3m (225)", "shape": "a free-standing wire along [111]", "atoms_in_the_bare_cut's_repeat": "Au69", "nominal_diameter_nm_at_r²SCAN's_lattice": 1.47, "series": ["The wires of Au (fcc) along [111]"], "about": "The ballistic conductance counts the channels that are open along the current, with the atoms at rest. It's the most that this perfect periodic structure could pass, with ideal contacts, and isn't a resistivity: a real line conducts far less once it's longer than a mean free path, and roughness can scatter its surface's states most.", "method": "Plane-wave PAW DFT in VASP, in r²SCAN, PBEsol and RPBE, at 450 eV, with the datasets Au, about 11 Å of vacuum and no dipole correction. The structure is r²SCAN's, and in PBEsol and RPBE it's scaled evenly to that method's own bulk volume, without being relaxed again. The self-consistent run, which gives the work function, has a Gaussian smearing of 0.06 eV, and k-points that span 60 Å or more. In its fixed potential we took the bands and their slopes at 27 k-points in r²SCAN, on a mesh that is 3 times as fine near the Fermi level. Our own script then continued each level linearly across its cell of that mesh, found the chemical potential at 300 K, and averaged the number of open channels over the electrons' energies. The bulk's values are calculated likewise, along the same direction. The nominal diameter and cross-section are those of a cylinder that holds the conductor's atoms at the bulk's mean volume for an atom. The excess energy is at 0 K, over as much of the bulk crystal as its atoms make. 1 fΩ m² is 10⁻¹⁵ Ω m², and one quantum is 77.5 µS.", "structure_found_by": "Of the round cuts of about this diameter through the crystal, we took the one that breaks the fewest bonds for its girth, by a count of bonds and not by DFT. It keeps r²SCAN's bulk lattice along its axis, in the shortest repeat. PBEsol relaxed all its atoms, both as cut and from a shaken start with no symmetry. The shaken one ended no lower, to within 17 meV, so r²SCAN then relaxed the other. Longer repeats and other packings weren't searched, so it needn't be the lowest form, and a real wire might reconstruct or break up. r²SCAN's relaxation has 0.1 eV of smearing, and k-points that span 40 Å or more. With those it also tried a start with parallel moments and one with mixed signs. No moment of 0.1 μB stayed that lowers the cell by 3 meV, so the final runs start with no spin.", "tests": "Our sums gave free electrons' exact conductance within 1% in one, two and three dimensions, but they can miscount at a node or a small gap, usually upwards, unless the mesh there is very fine. Several metals' bulk conductances are within about 1% of those that a second code, our DFT code, gave by another method, and CoSi's and CuAl2's within 3%. A finer mesh moved most tested bulks' by at most about 1%. In six wires, of Cu, Ru, Mo, NiAl, CoSi and NbAs, a cutoff of 600 eV, 5 Å more vacuum or denser k-points in the self-consistent run moved r²SCAN's conductance by at most 1.3%, its excess energy by 0.2% and its work function by 0.09 eV (2%). Two other settings matter more. ", "lab_check": "The conductance hasn't been checked against measurements. The work functions missed our check, on 24 clean faces of ten elements, in films of 1.5 nm or more, against Derry, Kern and Worth's recommended values (as arXiv:1902.07811 quotes them). On average r²SCAN's were 0.28 eV (5.9%) off, PBEsol's 0.20 eV (4.2%) and RPBE's 0.41 eV (8.7%), mostly too low, where our mark was 5%. Their changes between faces were 38 to 43% off, against a mark of 35%, though about 89% had the right sign.", "results": {"r²SCAN": {"ballistic_conductance_along": {"[111]": {"in_quanta_of_2e2_over_h": 13.1, "per_area_of_the_cross_section_per_fOhm_m2": 0.596, "the_bulk's_per_fOhm_m2": 0.844, "over_the_bulk's": 0.706, "quanta_with_the_chemical_potential_shifted_by_eV": {"-0.2": 13.3, "-0.1": 13.1, "+0.1": 10.0, "+0.2": 11.3}, "conductivity_over_the_bulk's_if_all_states_had_one_lifetime": 0.438}}, "density_of_states_at_the_chemical_potential_per_eV_and_atom_of_the_conductor": 0.353, "the_bulk's_density_of_states": 0.27, "work_function_eV": 4.95, "excess_energy_eV_per_atom": 0.325, "excess_energy_per_nominal_surface_J_m2": 1.09}, "PBEsol": {"lengths_scaled_by": 0.9891, "ballistic_conductance_along": {"[111]": {"in_quanta_of_2e2_over_h": 13.3, "per_area_of_the_cross_section_per_fOhm_m2": 0.621, "the_bulk's_per_fOhm_m2": 0.856, "over_the_bulk's": 0.726, "quanta_with_the_chemical_potential_shifted_by_eV": {"-0.2": 12.3, "-0.1": 13.2, "+0.1": 10.4, "+0.2": 11.2}, "conductivity_over_the_bulk's_if_all_states_had_one_lifetime": 0.431}}, "density_of_states_at_the_chemical_potential_per_eV_and_atom_of_the_conductor": 0.358, "the_bulk's_density_of_states": 0.284, "work_function_eV": 5.04, "excess_energy_eV_per_atom": 0.365, "excess_energy_per_nominal_surface_J_m2": 1.25}, "RPBE": {"lengths_scaled_by": 1.0173, "ballistic_conductance_along": {"[111]": {"in_quanta_of_2e2_over_h": 12.4, "per_area_of_the_cross_section_per_fOhm_m2": 0.548, "the_bulk's_per_fOhm_m2": 0.818, "over_the_bulk's": 0.67, "quanta_with_the_chemical_potential_shifted_by_eV": {"-0.2": 13.5, "-0.1": 13.0, "+0.1": 10.3, "+0.2": 11.9}, "conductivity_over_the_bulk's_if_all_states_had_one_lifetime": 0.43}}, "density_of_states_at_the_chemical_potential_per_eV_and_atom_of_the_conductor": 0.373, "the_bulk's_density_of_states": 0.295, "work_function_eV": 4.8, "excess_energy_eV_per_atom": 0.206, "excess_energy_per_nominal_surface_J_m2": 0.67}}, "agreement_on_the_conductance_per_area": {"[111]": {"range_across_methods_as_percent_of_their_mean": 12, "it_is": "below the bulk's in every method"}}, "inside_the_wire": {"about": "In r²SCAN. The shares of the conductance along [111] weigh each state by its projections on the atoms' spheres, which favour d orbitals.", "a_bond_joins_atoms_of_the_ideal_cut_within_A": 3.5, "percent_of_the_bulk's_bonds_lost": 20, "mean_change_in_a_bond's_length_percent": -0.7, "widest_distance_across_between_nuclei_A": 13.3, "percent_of_atoms_that_lost_a_bond": 61, "percent_of_the_conductance_on_those": 59}, "structure_in_r²SCAN": {"repeat_A": [[7.1486, 0.0, 0.0]], "currents'_directions": {"[111]": [1.0, 0.0, 0.0]}, "atoms_A": [["Au", 0.0, 5.411, 10.341], ["Au", 2.383, 7.089, 10.341], ["Au", 4.766, 6.25, 11.794], ["Au", 4.766, 6.25, 8.905], ["Au", 2.383, 4.587, 11.786], ["Au", 0.0, 7.913, 11.786], ["Au", 2.357, 4.568, 8.862], ["Au", 4.792, 3.709, 10.35], ["Au", -0.026, 5.391, 13.264], ["Au", 0.026, 7.932, 8.863], ["Au", 4.739, 8.791, 10.35], ["Au", 2.409, 7.109, 13.264], ["Au", 0.007, 5.441, 7.468], ["Au", -0.007, 2.938, 11.803], ["Au", 2.376, 7.059, 7.468], ["Au", 4.773, 3.747, 13.204], ["Au", 0.0, 2.931, 8.909], ["Au", 2.39, 9.562, 11.803], ["Au", 4.758, 8.753, 13.204], ["Au", 4.727, 3.807, 7.529], ["Au", 2.421, 2.174, 10.357], ["Au", 2.383, 9.569, 8.909], ["Au", 4.766, 6.25, 14.658], ["Au", 4.804, 8.693, 7.529], ["Au", 2.344, 4.617, 14.589], ["Au", -0.038, 10.326, 10.357], ["Au", 0.038, 7.883, 14.589], ["Au", 4.766, 6.25, 5.868], ["Au", 2.383, 1.957, 13.304], ["Au", 4.646, 0.993, 11.785], ["Au", 2.503, 4.453, 5.792], ["Au", 0.0, 10.543, 13.304], ["Au", -0.12, 8.047, 5.792], ["Au", 0.12, 2.79, 14.898], ["Au", 2.472, 1.976, 7.239], ["Au", 4.677, 1.007, 8.917], ["Au", 2.263, 9.71, 14.898], ["Au", 4.885, 11.507, 11.785], ["Au", -0.089, 10.524, 7.239], ["Au", 0.089, 5.281, 16.32], ["Au", 2.294, 7.219, 16.32], ["Au", 4.854, 11.493, 8.917], ["Au", 0.23, 2.827, 5.867], ["Au", -0.23, 0.244, 10.34], ["Au", 2.153, 9.674, 5.867], ["Au", 4.996, 3.668, 16.269], ["Au", 2.613, 12.256, 10.34], ["Au", 4.536, 8.832, 16.269], ["Au", 0.1, 5.412, 4.684], ["Au", -0.1, 0.512, 13.171], ["Au", 4.866, 1.35, 14.622], ["Au", 2.283, 7.088, 4.684], ["Au", 0.0, 0.523, 7.519], ["Au", 2.483, 11.988, 13.17], ["Au", 4.666, 11.15, 14.622], ["Au", 2.118, -0.288, 11.711], ["Au", 5.03, 3.748, 4.721], ["Au", 2.187, -0.222, 8.953], ["Au", 4.962, 1.392, 6.157], ["Au", 4.501, 8.752, 4.721], ["Au", 2.647, 2.214, 16.044], ["Au", 2.383, 11.977, 7.519], ["Au", 4.766, 6.25, 17.438], ["Au", -0.265, 10.286, 16.044], ["Au", 0.265, 12.788, 11.711], ["Au", 4.57, 11.108, 6.157], ["Au", 2.579, 4.636, 17.367], ["Au", 0.196, 12.722, 8.953], ["Au", -0.196, 7.864, 17.367]]}, "run_times": ["r²SCAN relaxation of a bulk crystal, in VASP, 2 runs (1 atoms): 11 to 29 s each on 16 vCPUs (AMD EPYC, Intel Xeon).", "r²SCAN bands of a bulk crystal, in VASP (1 atoms): 140 s on 16 vCPUs (AMD EPYC).", "PBEsol relaxation of a bulk crystal, in VASP, 2 runs (1 atoms): 5 to 12 s each on 16 vCPUs (AMD EPYC).", "PBEsol bands of a bulk crystal, in VASP (1 atoms): 50 s on 16 vCPUs (AMD EPYC).", "RPBE relaxation of a bulk crystal, in VASP, 2 runs (1 atoms): 8 to 11 s each on 16 vCPUs (AMD EPYC).", "RPBE bands of a bulk crystal, in VASP (1 atoms): 76 s on 16 vCPUs (Intel Xeon).", "PBEsol relaxation of a wire, in VASP, 2 runs (69 atoms): 6,134 to 8,966 s each on 32 vCPUs (AMD EPYC).", "r²SCAN relaxation of a wire, in VASP (69 atoms): 6,164 s on 32 vCPUs (AMD EPYC).", "r²SCAN single point of a wire, in VASP, 2 runs (69 atoms): 4,621 to 9,006 s each on 32 vCPUs (Intel Xeon).", "r²SCAN bands of a wire, in VASP (69 atoms): 14,823 s on 32 vCPUs (Intel Xeon).", "r²SCAN single point of a bulk crystal, in VASP (1 atoms): 44 s on 16 vCPUs (Intel Xeon).", "PBEsol bands of a wire, in VASP (69 atoms): 13,323 s on 32 vCPUs (AMD EPYC).", "PBEsol single point of a bulk crystal, in VASP (1 atoms): 17 s on 16 vCPUs (Intel Xeon).", "RPBE bands of a wire, in VASP (69 atoms): 8,489 s on 32 vCPUs (AMD EPYC).", "RPBE single point of a bulk crystal, in VASP (1 atoms): 19 s on 16 vCPUs (Intel Xeon)."]}